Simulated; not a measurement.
{"formula": "CaAu10Bi", "space_group": "Pmmm", "property": "Bader charges", "method": {"name": "r²SCAN, with Bader's analysis of the density", "program": "our DFT code", "known_error": "In our tests on over 100 crystals, our DFT code's and VASP's mean charges of an element differed by 0.01 e in the median, and by about 0.3 e at most, in perchlorates, where our DFT code's match a calculation with all the electrons."}, "notes": ["Sites are numbered by element in the order of the structure's list, and are given only where an element's atoms differ by 0.05 e or more.", "A Bader charge is not an oxidation state: in a salt it's usually smaller, and in an alloy it also counts how the atoms share the space.", "Our own script averages the atoms' charges, and gives any maximum of the density on a bond between two like atoms of a non-metal or metalloid to those atoms.", "Electrons between the atoms, as in an electride, count as an atom's unless the density has a maximum there.", "The values leave out spin–orbit coupling."], "values": {"mean_charges_e": {"Ca": 1.55, "Au": -0.22, "Bi": 0.63}, "charges_of_unlike_sites_e": {"Au1": -0.14, "Au2": -0.22, "Au3": -0.23, "Au4": -0.28, "Au5": -0.2}, "mean_basin_volumes_Å3": {"Ca": 14.8, "Au": 20.7, "Bi": 27.2}}, "structure": {"cell": {"a": 4.611, "b": 5.597, "c": 9.641}, "sites": [["Ca", "1a", 0, 0, 0], ["Au", "1d", 0.5, 0, 0.5], ["Au", "1f", 0.5, 0.5, 0], ["Au", "2q", 0, 0, 0.3339], ["Au", "2r", 0, 0.5, 0.1675], ["Au", "4v", 0.5, 0.2468, 0.2455], ["Bi", "1g", 0, 0.5, 0.5]], "relaxed_in": "r²SCAN", "starting_structure": "a calculated one from the Alexandria database"}, "ground_state": {"method": "r²SCAN", "program": "our DFT code", "energy_above_hull_meV_per_atom": 47, "magnetic_order": "none"}, "run_times": {"this_property": ["Our DFT code, r²SCAN single point with Bader charges (12 atoms, 378 k-points): 15 s on 16 vCPUs (AMD EPYC)."]}}